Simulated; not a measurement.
{"formula": "NiPt2O2(AsO4)", "space_group": "C2/c", "property": "magnetic ground state among collinear orders", "method": {"name": "r²SCAN+U (U = 2.4 eV on Ni)", "program": "dft", "known_error": "On oxides and halides with a U in our tests, it told rightly whether a magnet has a net moment or is an antiferromagnet in 158 of 184, missed measured ordered moments by 0.3 μB on average, and gave an order to 10 of 11 that really have none. Its competing phases and elements may have used one too. Put on one zero, their energies agreed within 0.13 meV per atom in nine of ten, but about one magnetic run in fifty ended in another state."}, "notes": ["The moments are spins alone, and a site's is that within a sphere whose radius is about 0.4 of its atom's shortest bond.", "A label such as O2 counts that element's sites, in the structure's order.", "The values with spin–orbit coupling rest on a further run, with no atom moved and the spins started along c. All the others leave it out."], "caution": "Some of these results are doubtful; see the notes after them.", "structure": {"cell": {"a": 12.531, "b": 7.047, "c": 5.393, "beta": 106.29}, "sites": [["Ni", "4e", 0, 0.1059, 0.25], ["Pt", "8f", 0.2468, 0.3236, 0.2186], ["As", "4e", 0, 0.688, 0.25], ["O", "8f", 0.0845, 0.129, 0.6514], ["O", "8f", 0.0865, 0.2867, 0.1082], ["O", "8f", 0.2227, 0.4185, 0.5769]], "relaxed_in": "r²SCAN+U (U = 2.4 eV on Ni)", "starting_structure": "a calculated one from the Alexandria database"}, "values": {"magnetic_order": "antiferromagnetic", "kind_of_order_is_decided_in_this_method": true, "net_moment_μB_per_formula_unit": 0.0, "site_moments_μB": {"Ni": [1.64, -1.64], "Pt": [0.04, -0.04], "As": [0.04, -0.04], "O2": [0.06, -0.06]}, "with_spin_orbit": {"sizes_of_spin_moments_μB": {"Ni": 1.64}}, "without_it_on_the_same_k_points": {"sizes_of_spin_moments_μB": {"Ni": 1.64}}, "list_of_orders": [{"order": "the ground state's order (spins opposed in all of the Ni–Ni pairs at 3.08 Å, all at 6.17 Å and all at 6.42 Å)", "energy_meV_per_magnetic_atom": -21}, {"order": "spins opposed in none of the Ni–Ni pairs at 3.08 Å, all at 6.17 Å and half at 6.42 Å", "energy_meV_per_magnetic_atom": -14.2}, {"order": "spins opposed in all of the Ni–Ni pairs at 3.08 Å, all at 6.17 Å and none at 6.42 Å", "energy_meV_per_magnetic_atom": -9.8}, {"order": "spins opposed in all of the Ni–Ni pairs at 3.08 Å, none at 6.17 Å and half at 6.42 Å", "energy_meV_per_magnetic_atom": -5.4}, {"order": "parallel spins", "energy_meV_per_magnetic_atom": 0}]}, "ground_state": {"method": "r²SCAN+U", "program": "dft", "energy_above_hull_meV_per_atom": 143}, "notes_on_the_results": {"notes": ["By their coarse meshes of k-points, the list's energies can be several meV off.", "Spins are opposed in all of the Ni–Ni pairs at 3.08 Å. The spins form alternating (001) layers, 2.6 Å apart.", "This is the lowest state found from 14 collinear starts. The list's distances and energies, per Ni, are from rougher runs with fewer k-points, on the structure relaxed from parallel spins. With the two compared states relaxed and with the full k-points, this state lies 23 meV per Ni below parallel spins. The list leaves out further states, from −3.0 up.", "The electrons with a U may settle in several states, and this is the lowest that a search found in this cell.", "The crystal comes out as a metal with its U, which suits insulators: a U favours moments, and an order of charges or orbitals that would open a gap can be missed."]}}